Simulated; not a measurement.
{"formula": "Ac3Nb2N5S2", "space_group": "I4/mmm", "property": "Bader charges", "method": {"name": "r²SCAN, with Bader's analysis of the density", "program": "our DFT code", "known_error": "In our tests on over 100 crystals, our DFT code's and VASP's mean charges of an element differed by 0.01 e in the median, and by about 0.3 e at most, in perchlorates, where our DFT code's match a calculation with all the electrons."}, "notes": ["A Bader charge is not an oxidation state: in a salt it's usually smaller, and in an alloy it also counts how the atoms share the space.", "Our own script averages the atoms' charges, and gives any maximum of the density on a bond between two like atoms of a non-metal or metalloid to those atoms.", "The values leave out spin–orbit coupling."], "caution": "The crystal's structure or ground state is in some doubt; see the notes after the results.", "structure": {"cell": {"a": 4.165, "c": 23.845}, "sites": [["Ac", "2a", 0, 0, 0], ["Ac", "4e", 0, 0, 0.1666], ["Nb", "4e", 0, 0, 0.4178], ["N", "2b", 0, 0, 0.5], ["N", "8g", 0, 0.5, 0.0905], ["S", "4e", 0, 0, 0.2993]], "relaxed_in": "r²SCAN", "starting_structure": "a calculated one from the Alexandria database"}, "values": {"mean_charges_e": {"Ac": 2.1, "Nb": 2.41, "N": -1.67, "S": -1.37}, "mean_basin_volumes_Å3": {"Ac": 21.5, "Nb": 10.0, "N": 13.7, "S": 27.0}}, "ground_state": {"method": "r²SCAN", "program": "our DFT code", "energy_above_hull_meV_per_atom": 0, "magnetic_order": "none"}, "notes_on_the_results": {"notes": ["The remaining notes are on the crystal's structure and ground state.", "In r²SCAN, a gap as narrow as this crystal's is often half the real one, or less."]}, "run_times": {"this_property": ["Our DFT code, r²SCAN single point with Bader charges (12 atoms, 243 k-points): 25 s on 4 vCPUs (Intel Xeon)."]}}